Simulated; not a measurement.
{"formula": "NbFeCoIr", "space_group": "Pmmm", "property": "electric field gradients and quadrupole couplings", "method": {"name": "r²SCAN", "program": "dft", "known_error": "These runs use the DFT code's usual PAW data, as the ground state did."}, "notes": ["The gradients are for atoms at rest. Vzz is the tensor's principal value of largest size. A coupling is the size of eQVzz/h, for the isotope's tabulated quadrupole moment Q (Stone, IAEA, INDC(NDS)-0833, 2021).", "Spin–orbit coupling is left out, which can move the gradients at and beside Ir. In our tests it moved some heavy elements' by next to nothing, and Bi's in Bi₂Se₃ by over half.", "The gradients are those of the magnetic state, whose order, uneven filling of the orbitals or slight distortion can give a site a gradient or an asymmetry that the structure's symmetry forbids. Where it makes a site's atoms differ, the largest is given. An NQR line leaves out the hyperfine field of that order, which would split it.", "The remaining notes are on the crystal's structure and ground state.", "r²SCAN puts the magnetic metals Cr, Fe and Co too low in energy beside many of their compounds, so one that has been made can seem unstable, most of all where that element is among its competing phases.", "r²SCAN can give a metal moments that are too large, or that the real one lacks, and can choose the wrong order."], "caution": "Some of these results are doubtful; see the notes after them.", "structure": {"cell": {"a": 3.812, "b": 3.667, "c": 3.853}, "sites": [["Nb", "1a", 0, 0, 0], ["Fe", "1d", 0.5, 0, 0.5], ["Co", "1f", 0.5, 0.5, 0], ["Ir", "1g", 0, 0.5, 0.5]], "relaxed_in": "r²SCAN", "starting_structure": "a calculated one from the Alexandria database"}, "values": {"sites": {"Nb": {"Vzz_1e21_V_per_m2": 2.42, "asymmetry": 0.54, "isotope": "93Nb", "quadrupole_coupling_size_MHz": 18.7, "highest_NQR_line_MHz": 3.05}, "Fe": {"Vzz_1e21_V_per_m2": 5.3, "asymmetry": 0.71}, "Co": {"Vzz_1e21_V_per_m2": 4.02, "asymmetry": 0.0, "isotope": "59Co", "quadrupole_coupling_size_MHz": 40.8, "highest_NQR_line_MHz": 8.74}, "Ir": {"Vzz_1e21_V_per_m2": -8.22, "asymmetry": 0.41, "Vzz_axis": "along a", "isotope": "191Ir", "quadrupole_coupling_size_MHz": 162, "highest_NQR_line_MHz": 83.3}}}, "ground_state": {"method": "r²SCAN", "program": "dft", "energy_above_hull_meV_per_atom": 191, "magnetic_order": "ferromagnetic"}, "notes_on_the_results": {"notes": ["By Löwdin's projections in the DFT code, Ir's d orbitals hold 8.02 electrons, and dxy + dx²−y² − (dxz + dyz)/2 − dz² is −0.05, with z along the axis of Vzz. These counts move charge from anions to cations, so they compare only between sites with like neighbours, and to about 0.03 electron. A positive imbalance makes Vzz more positive, but uneven p orbitals, which aren't counted, often outweigh it.", "The gradient at Ir is less sure than the known error says.", "At Nb, Fe and Co, a coarser mesh of k-points may change the gradient by up to a quarter, or by 0.04 × 10²¹ V/m² where it is small."]}, "run_times": {"this_property": ["r²SCAN single point with electric field gradients (4 atoms, 18,480 k-points, spin-polarised): 5.8 min on 16 vCPUs (Intel Xeon).", "r²SCAN single point with electric field gradients on a coarser k-mesh as a check (4 atoms, 7,200 k-points, spin-polarised): 88 s on 16 vCPUs (Intel Xeon).", "r²SCAN single point (4 atoms, 3,744 k-points, spin-polarised): 54 s on 16 vCPUs (AMD EPYC).", "Together these used 2.2 vCPU-hours."]}}